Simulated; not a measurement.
{"formula": "V3AsO9", "space_group": "Cc", "property": "relaxed structure and formation energy", "method": {"name": "r²SCAN", "program": "dft", "known_error": "On oxides and halides in our tests, it missed measured formation enthalpies by 0.07 eV per atom and volumes by 1% on average. Its competing phases and elements may have used any of our builds. Put on one zero, their energies agreed within 0.13 meV per atom in nine of ten, but about one magnetic run in fifty ended in another state."}, "notes": ["A learned potential took the relaxation's first steps, and DFT finished it. No distortion of lower symmetry was looked for, except any that an order of spins or orbitals brings, so the crystal may be unstable against one.", "The hull is built from a list of measured and predicted phases of these elements, in the same method. Most of those were relaxed by a learned potential and then loosely by DFT, which in a few left the potential's cell as it was.", "In our tests the cohesive energies of 22 transition metals missed by 0.4 eV per atom on average, and a compound carries its elements' errors in proportion.", "A label such as V1 counts that element's sites, in the structure's order.", "The formation energy is relative to bcc V, black As (not its usual form) and O₂ molecules.", "Our list of phases has no other structure of this formula, so none was compared.", "In our tests on thirteen oxides of pentavalent V, the gap in r²SCAN was from 13% narrower than the measured one to 30% wider, and more often wider."], "values": {"formation_energy_eV_per_atom": -2.216, "energy_above_hull_meV_per_atom": 29, "cohesive_energy_eV_per_atom": 5.48, "band_gap_eV": 2.47, "gap_is_direct": true, "least_direct_gap_eV": 2.47, "density_g_per_cm3": 2.62, "volume_Å3_per_atom": 18.14, "magnetic_order": "none", "dimensions_of_bonding": 3, "is_polar": true, "nearest_neighbours_Å": {"V–O": 1.58, "As–O": 1.79}, "neighbours": {"V1, V2 and V3": "4 O at 1.58 to 1.77 Å [VO₄ tetrahedron, uneven bonds, angles 107 to 115°]", "As": "3 O (1 at 1.79, 1 at 1.80 and 1 at 1.81 Å) [AsO₃ trigonal pyramid]", "O1 and O8": "2 V at 1.76 to 1.77 Å (139 to 162° apart)", "O2, O3 and O5": "1 V at 1.75 to 1.76 Å and 1 As at 1.79 to 1.81 Å (V–O–As 136 to 145°)", "O4, O6 and O7": "1 V at 1.58 to 1.59 Å", "O9": "2 V at 1.76 Å (173° apart)"}, "shortest_distances_of_other_pairs_Å": {"V–V": 3.32}, "lowest_mixture_of_other_formulas": [{"formula": "V2O5", "space_group": "P4/n", "share_of_atoms": 0.808, "formation_energy_eV_per_atom": -2.478, "structure_is_from": "our own calculations"}, {"formula": "As2O3", "space_group": "P2_1/c", "share_of_atoms": 0.192, "formation_energy_eV_per_atom": -1.265, "structure_is_from": "the Materials Project"}], "energy_above_that_mixture_meV_per_atom": 29}, "structure": {"cell": {"a": 14.827, "b": 7.37, "c": 10.462, "beta": 124.42}, "sites": [["V", "4a", 0, 0.0441, 0], ["V", "4a", 0.075, 0.4534, 0.9182], ["V", "4a", 0.365, 0.1642, 0.5755], ["As", "4a", 0.2106, 0.2474, 0.7049], ["O", "4a", 0.0429, 0.2301, 0.9417], ["O", "4a", 0.1142, 0.0678, 0.6536], ["O", "4a", 0.1077, 0.4102, 0.5754], ["O", "4a", 0.1779, 0.4449, 0.9091], ["O", "4a", 0.2447, 0.183, 0.5711], ["O", "4a", 0.3375, 0.045, 0.4313], ["O", "4a", 0.4296, 0.411, 0.8568], ["O", "4a", 0.4184, 0.3726, 0.5616], ["O", "4a", 0.4647, 0.0468, 0.7438]], "relaxed_in": "r²SCAN", "before_relaxation": {"source": "a calculated one from the Alexandria database", "space_group": "Cc", "cell": {"a": 15.066, "b": 7.566, "c": 10.885, "beta": 125.54}, "sites": [["V", "4a", 0, 0.0483, 0], ["V", "4a", 0.0864, 0.4405, 0.9228], ["V", "4a", 0.3715, 0.15, 0.5825], ["As", "4a", 0.2162, 0.2501, 0.7051], ["O", "4a", 0.053, 0.2213, 0.9477], ["O", "4a", 0.109, 0.0844, 0.6418], ["O", "4a", 0.1227, 0.425, 0.5793], ["O", "4a", 0.1877, 0.4281, 0.9086], ["O", "4a", 0.2513, 0.1798, 0.5767], ["O", "4a", 0.3395, 0.0275, 0.4397], ["O", "4a", 0.414, 0.4319, 0.8502], ["O", "4a", 0.4302, 0.3519, 0.5721], ["O", "4a", 0.4717, 0.0354, 0.7527]]}}, "notes_on_the_results": {"notes": ["Through its 4 O, each V shares corners with 2 V (V–O–V 139 to 173°) and 1 As. Through its 3 O, As shares corners with 3 V.", "The V₂O₅ in the mixture lies 12 meV per atom below a measured form, which is in space group Pmmn (COD 2020756).", "No moments survive from a start with parallel spins.", "The band gap is direct, at the zone-boundary point k = (1, 0, 0). The valence bands are as high at a point near k = (0.69, 0, −0.07), to within 0.01 eV. Here k is in the reciprocal axes of the conventional cell."]}, "run_times": {"relaxation_and_ground_state": ["The learned potential PET-OMat, first guess at the structure, which DFT may not use (26 atoms): 14 s on 4 vCPUs (AMD EPYC).", "r²SCAN single point, 2 runs (26 atoms): 13 s (24 k-points, spin-polarised) and 14 s (96 k-points) on 16 vCPUs (AMD EPYC).", "r²SCAN relaxation (26 atoms, 24 k-points, 8 steps): 19 s on 16 vCPUs (AMD EPYC).", "r²SCAN single point with band energies, 3 runs (26 atoms, 24 k-points): from 10 s (bands at 11 k-points) to 22 s (bands at 65 k-points) on 16 vCPUs (AMD EPYC), summing to 45 s.", "Together these used 25 vCPU-minutes."]}}